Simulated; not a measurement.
{"material": "Pm-3m YZn(100) on Cmcm TiSi₂(010)", "family": "joints between two conductors", "design": {"substrate": "TiSi2 Cmcm", "film": "YZn", "fit": 1}, "method": "One abrupt interface between two stoichiometric slabs in vacuum, at 0 K, with the film strained to the substrate. Indices are on the axes of each space group's standard setting. Each crystal was relaxed beforehand in r²SCAN+rVV10 in VASP. The learned potential PET-MAD ranked its faces and endings, and with D3 chose the arrangement, and but for magnetic metals and some other magnets set the film's thinning and inner displacements and each slab's far face, which DFT holds as they are. r²SCAN+rVV10 in our DFT code (PAW, 480 eV, dipole correction) relaxed up to 6 Å on each side of the interface, and the same atoms of each slab alone, for up to three pairs of endings. The values are those of the pair with the highest work of separation less the cost of its two cuts, which is the potential's less what the bare slabs gain in DFT.", "check_against_measurements": {"summary": "The works were compared with published values for 30 pairs. The 6 pairs of solid elements, whose values rest on estimated surface energies, were 0.27 J/m² off (root mean square), but the 24 of a metal on a carbide, nitride or boride, mostly measured as liquid drops and then raised by 28% (the median by which the solid metals' calculated surface energies exceed their liquids' measured surface tensions), were 1.3 J/m² too high on average, and their differences hardly beat predicting none (1.15 against 1.26 J/m²). The work functions of 41 faces, nearly all of elements, were 0.31 eV off, and 0.11 eV too low on average. Works between other compounds, and the distance, are unchecked. About a fifth of the library was added after this comparison: most of its magnets, ordered alloys and semimetals, every crystal of over 24 atoms, and those with Pr, Nd or a noble gas.", "properties": {"work of separation": {"bar": "missed, with an error in a change of 1.18 J/m², against a bar of 0.45 and 1.44 for predicting no change", "least_change_taken_as_resolved": "1.45 J/m²"}, "contact potential": {"bar": "missed, with an error in a change of 0.41 eV, against a bar of 0.30 and 0.82 for predicting no change", "least_change_taken_as_resolved": "0.45 eV"}}}, "warnings": ["Nothing tests whether the two crystals would react, or whether this interface could be grown. Other faces, endings or oxygen contents can give very different values."], "substrate": {"formula": "TiSi2", "space_group": "Cmcm", "lattice_lengths_A": [3.522, 13.501, 3.563], "face": "(010)", "cells_in_the_ending": 1, "outer_planes_before_relaxing": "Si₂, Ti at 2.0 Å, Si at 2.6 Å", "bare_work_function_eV": 5.3}, "film": {"formula": "YZn", "space_group": "Pm-3m", "lattice_lengths_A": [3.553, 3.553, 3.553], "face": "(100)", "cells_in_the_ending": 1, "outer_planes_before_relaxing": "Y, Zn at 1.8 Å", "note": "The lattice lengths are the unstrained crystal's, and the bare levels the strained film's.", "bare_work_function_eV": 3.19}, "fit": "1 cell of YZn(100) on 1 of TiSi₂(010), with [001] along [100], in 12.6 Å² and 20 atoms; the film is strained by +0.3% and −0.9% in the plane and +0.3% along its normal", "values": {"work_of_separation_J_per_m2": 3.95, "shortest_distance_across_A": 2.94, "contact_potential_eV": -2.12}, "standard_errors": {}, "definitions": {"work_of_separation_J_per_m2": "The energy to part the interface into two relaxed slabs, with the film still strained.", "shortest_distance_across_A": "The shortest distance between an atom of the substrate and one of the film.", "contact_potential_eV": "The film's work function less the substrate's, on the bare faces that join."}, "search": ["the learned potential PET-MAD, with D3's dispersion, relaxed 48 placings of 6 pairs of endings, and has a work of separation of 3.81 J/m² for this one", "TiSi₂ ends, before relaxing and in one cell of its face, in Si₂, Ti at 2.0 Å, Si at 2.6 Å", "YZn ends, before relaxing and in one cell of its face, in Y, Zn at 1.8 Å"], "other_endings": ["in the same DFT with TiSi₂ ending in Si, Ti at 0.6 Å, Si₂ at 2.6 Å and YZn ending in Zn, Y at 1.8 Å, which ranks 0.62 J/m² behind: contact potential +0.08 eV and work of separation 3.21 J/m² (its joined cell's furthest atom, of Zn, moved 0.47 Å)", "in the same DFT with TiSi₂ ending in Ti, Si at 0.6 Å, Si at 2.2 Å, Ti at 2.8 Å, which ranks 0.76 J/m² behind: contact potential −0.52 eV and work of separation 3.24 J/m² (its joined cell's furthest atom, of Ti, moved 0.08 Å)"], "bonding": "shortest distance across 2.94 Å (Y–Si, the film's atom first); contacts within 1.17 times their covalent radii and 0.7 Å of both atoms' shortest: Y–Si 31.9 per nm² at 2.94–2.95 Å", "structure": {"cell_A": [[3.522, 0.0, 0.0], [0.0, 3.563, 0.0], [0.0, 0.0, 40.32]], "symbols": "Ti Si Si Ti Si Si Ti Si Si Ti Si Si Zn Y Zn Y Zn Y Zn Y", "substrate_atoms": 12, "positions_from_the_learned_potential_A": [[3.52, 0.89, 7.18], [1.76, 2.67, 7.36], [1.76, 0.89, 9.09], [0.0, 2.67, 9.76], [0.0, 0.89, 11.72], [1.76, 2.67, 11.72], [1.76, 0.89, 13.7], [0.0, 2.67, 14.3], [0.0, 0.89, 15.88], [1.76, 2.67, 16.45], [1.76, 0.89, 18.44], [0.0, 2.67, 18.46], [1.78, 2.66, 33.14], [0.01, 0.88, 31.52], [1.78, 2.67, 29.73], [0.01, 0.89, 27.96], [1.77, 2.67, 26.18], [0.01, 0.89, 24.42], [1.77, 2.67, 22.62], [0.0, 0.89, 20.82]], "relaxed_positions_A": [[3.52, 0.89, 7.18], [1.76, 2.67, 7.36], [1.76, 0.89, 9.09], [0.0, 2.67, 9.76], [0.0, 0.89, 11.72], [1.76, 2.67, 11.72], [1.76, 0.89, 13.7], [0.0, 2.67, 14.3], [0.0, 0.89, 15.9], [1.76, 2.67, 16.44], [1.76, 0.89, 18.47], [0.0, 2.67, 18.49], [1.77, 2.67, 33.11], [0.0, 0.88, 31.49], [1.77, 2.67, 29.7], [0.01, 0.89, 27.93], [1.77, 2.67, 26.15], [0.01, 0.89, 24.41], [1.77, 2.67, 22.7], [0.0, 0.89, 20.83]], "largest_force_eV_per_A": 0.028}, "run_times": ["structure search with the learned potential PET-MAD and D3 (20 atoms): 98 s on 16 vCPUs (AMD EPYC).", "r²SCAN+rVV10 relaxation of a slab in our DFT code, 8 runs (8 to 20 atoms): 17 to 85 s each on 16 vCPUs (AMD EPYC, Intel Xeon).", "r²SCAN+rVV10 single point of a slab in our DFT code, 7 runs (8 to 20 atoms): 8 to 36 s each on 16 vCPUs (AMD EPYC, Intel Xeon).", "r²SCAN+rVV10 single point of a slab in our DFT code (20 atoms): 81 s on 16 vCPUs (Intel Xeon)."]}